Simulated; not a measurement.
{"formula": "W3Fe3N", "space_group": "Fd-3m", "property": "surface energy and work function", "of": {"face": "(1 0 0)", "termination": "half a plane of Fe2N2, with 2 Fe at 0.48 Å beneath it as cut"}, "method": {"name": "r²SCAN on a slab", "program": "dft", "known_error": "In our r²SCAN tests on four faces of Fe and Ni, work functions were 0.25 to 1.0 eV too low, and Fe's mean surface energy matched measurement; other magnets' are untested."}, "notes": ["The slab was started in the crystal's magnetic order, and no other was tried at the face.", "The surface stress is rough: in our test on one face of a metal, it went from 0.8 to 1.9 N/m with the mesh and the thickness.", "The moments are sizes, for each element's outermost atoms, however deep those lie. Each is within a sphere whose radius is about 0.4 of its atom's shortest bond, so a change in that bond at the face changes the value by that alone.", "The cut leaves half of one plane on each side, and a face that ends in a whole plane can have very different values.", "The cut breaks 29.1 W–Fe (2.67 to 2.79 Å), 19.4 W–W (2.91 to 3.10 Å), 9.7 Fe–Fe (2.40 Å) and 9.7 W–N (2.12 Å) bonds per nm², for the two new faces together.", "The slab is bare and stoichiometric. A learned potential (PET-OMat) chose its cut and starting positions, from which r²SCAN relaxed it. A reconstruction may have been missed, and no other thickness was tried.", "The values leave out spin–orbit coupling.", "The remaining notes are on the crystal's structure and ground state.", "r²SCAN can give a metal moments that are too large, or that the real one lacks, and can choose the wrong order.", "r²SCAN puts the magnetic metals Cr, Fe and Co too low in energy beside many of their compounds, so this crystal's energy above the hull may be too high."], "structure": {"origin_choice": 2, "cell": {"a": 11.128}, "sites": [["W", "48f", 0.4282, 0.125, 0.125], ["Fe", "16c", 0, 0, 0], ["Fe", "32e", 0.2069, 0.2069, 0.2069], ["N", "16d", 0.5, 0.5, 0.5]], "relaxed_in": "r²SCAN", "starting_structure": "a calculated one from the Materials Project", "slab": {"atoms": 56, "thickness_A": 11.1, "surface_cell": {"a": 7.87, "b": 7.87, "gamma": 90.0}}}, "values": {"surface_energy_J_per_m2": 2.91, "work_function_eV": 4.32, "tensile_surface_stress_averaged_over_directions_N_per_m": 2.7, "outer_atoms_move_out_from_slab_middle_A": {"Fe": -0.13, "N": -0.34}, "moment_within_spheres_of_topmost_atoms_μB": {"Fe": 3.02}, "their_moment_within_spheres_in_the_crystal_μB": {"Fe": 2.57}}, "ground_state": {"method": "r²SCAN", "program": "dft", "energy_above_hull_meV_per_atom": 92, "magnetic_order": "ferromagnetic"}, "notes_on_the_results": {"notes": ["Another cut of this face gives 2.9 J/m², as the mean of its two sides.", "Another cut of this face gives 2.92 J/m², as the mean of its two sides."]}, "run_times": {"this_property": ["The learned potential PET-OMat, first guess at the structure, which DFT may not use (28 atoms): 9 s on 4 vCPUs (AMD EPYC).", "The learned potential PET-OMat, screening and relaxations of candidate slabs, 3 runs (at most 96 atoms): from 51 s to 94 s (both of those: 1 face) on 16 vCPUs (Intel Xeon), summing to 3.9 min.", "r²SCAN relaxation in a fixed cell, 5 runs (spin-polarised, cell with vacuum): from 2.4 min (56 atoms, 25 k-points, 7 steps) to 7.0 min (84 atoms, 20 k-points, 6 steps) on 16 vCPUs (AMD EPYC), summing to 20 min.", "r²SCAN relaxation in a fixed cell (56 atoms, 25 k-points, spin-polarised, cell with vacuum, 8 steps): 10 s on one H100 GPU.", "r²SCAN single point, 3 runs (spin-polarised): from 4.7 min (56 atoms, 49 k-points, cell with vacuum) to 16 min (28 atoms, 539 k-points) on 4 vCPUs, summing to 27 min.", "r²SCAN single point, 3 runs (spin-polarised): from 8 s (56 atoms, 49 k-points, cell with vacuum) to 11 s (84 atoms, 35 k-points, cell with vacuum) on one H100 GPU, summing to 29 s.", "r²SCAN single point, 3 runs (spin-polarised, cell with vacuum): from 3.4 min (56 atoms, 49 k-points) to 15 min (84 atoms, 35 k-points) on 16 vCPUs, summing to 22 min.", "Together these used 14 vCPU-hours and 38 s of an H100.", "These runs were for 6 cuts of its faces together."]}}